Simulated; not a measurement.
{"formula": "Na3CeAc2Se6", "space_group": "C2/m", "property": "magnetic ground state among collinear orders", "method": {"name": "r²SCAN+rVV10", "program": "dft", "known_error": "On compounds of Ce, Yb and the actinides in our tests, it told rightly whether a magnet has a net moment or is an antiferromagnet in 29 of 41, and gave moments to 30 of 43 that have no magnetic order."}, "notes": ["The moments are spins alone, and a site's is that within a sphere whose radius is about 0.4 of its atom's shortest bond.", "The values with spin–orbit coupling rest on a further run, with no atom moved and the spins started along c. All the others leave it out. A small change in Ce's spin doesn't show that the coupling matters little.", "r²SCAN leaves the 4f electron of trivalent Ce at the Fermi level, which can make an insulator a metal. A partly filled 4f shell has several states in r²SCAN, and a calculation can end in one that is up to 0.1 eV per atom above the lowest.", "The moment on Ce is the spin alone, without the orbital moment, which opposes the spin and is usually larger."], "caution": "Some of these results are doubtful; see the notes after them.", "structure": {"cell": {"a": 18.769, "b": 4.423, "c": 8.568, "beta": 100.43}, "sites": [["Na", "2a", 0, 0, 0], ["Na", "4i", 0.335, 0, 0.6676], ["Ce", "2c", 0, 0, 0.5], ["Ac", "4i", 0.3342, 0, 0.1707], ["Se", "4i", 0.1625, 0, 0.5768], ["Se", "4i", 0.1662, 0, 0.0828], ["Se", "4i", 0.5007, 0, 0.2622]], "relaxed_in": "r²SCAN+rVV10", "starting_structure": "a calculated one from the Alexandria database"}, "values": {"magnetic_order": "antiferromagnetic", "kind_of_order_is_decided_in_this_method": false, "net_moment_μB_per_formula_unit": 0.0, "site_moments_μB": {"Ce": [1.02, -1.02]}, "with_spin_orbit": {"sizes_of_spin_moments_μB": {"Ce": 1.01}}, "without_it_on_the_same_k_points": {"sizes_of_spin_moments_μB": {"Ce": 1.02}}, "list_of_orders": [{"order": "the ground state's order (spins opposed in all of the Ce–Ce pairs at 4.42 Å, all at 8.57 Å and half at 9.64 Å)", "energy_meV_per_magnetic_atom": -0.4}, {"order": "spins opposed in all of the Ce–Ce pairs at 4.42 Å, none at 8.57 Å and half at 9.64 Å", "energy_meV_per_magnetic_atom": -0.3}, {"order": "spins opposed in none of the Ce–Ce pairs at 4.42 Å, all at 8.57 Å and all at 9.64 Å", "energy_meV_per_magnetic_atom": 0.0}, {"order": "parallel spins", "energy_meV_per_magnetic_atom": 0}]}, "ground_state": {"method": "r²SCAN+rVV10", "program": "dft", "energy_above_hull_meV_per_atom": 5}, "notes_on_the_results": {"notes": ["By their coarse meshes of k-points, the list's energies can be several meV off.", "The lowest orders that were compared lie within 1 meV per magnetic atom of each other, so in this method the crystal would order only below about 10 K, if at all, unless other pairs of spins couple more strongly.", "The magnetic order is undecided, since the lowest states are too close to rank with confidence. One of them has a net moment of 1.0 μB per formula unit, and the values are for another. Spins are opposed in all of the Ce–Ce pairs at 4.42 Å. The spins form alternating (1 1 −1) layers, 3.9 Å apart.", "This is the lowest state found from seven collinear starts. The list's distances and energies, per Ce, are from rougher runs with fewer k-points, on the structure relaxed from parallel spins. With the full k-points, and relaxed only where that promised a gain, this state lies 0.3 meV per Ce below parallel spins. Relaxing this order promised next to no gain, so its structure is the one to which the parallel start relaxed. The gap depends on the order: in r²SCAN+rVV10 and on the same k-points, another state, with a net moment of 1.0 μB per formula unit, has a gap that is 0.07 eV narrower. The list leaves out further states, from 0.0 up.", "Beside the open 4f shell of trivalent Ce, the gap in r²SCAN+rVV10 usually opens at the 4f levels, and one of this size was typically a third of HSE06's in our tests."]}}